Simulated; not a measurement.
{"material": "amorphous Ti₀.₈In₀.₂O₁.₃₈N₀.₃₅ on Si", "family": "amorphous insulators on silicon, germanium and other cubic channels", "design": {"channel": "Si", "host": "Ti", "guest": "In", "share": 0.2, "nitrogen": 0.2}, "what": "one cell of amorphous Ti₀.₈In₀.₂O₁.₃₈N₀.₃₅", "formula": "In8Ti32N14O55", "method": "Quenched from the melt with the learned potential PET-MAD, which also gave the vibrations, and relaxed with its cell in r²SCAN (our DFT code). The gap with vibrations is from one snapshot, so its difference from the gap at rest is noisy. A gap is at Γ. It passes over one filled level for every 20 anions, and up to as many empty ones that are spread over fewer than ten atoms. The optical permittivity is from r²SCAN in VASP.", "check_against_measurements": {"summary": "This method failed its check, against internal photoemission from one group on 12 channels and photoemission from seven groups on silicon. Between channels, a change in the insulator's conduction edge over the channel's valence edge was 0.68 eV off (root mean square), where 0.5 was allowed and predicting no change gives 0.70. A change of insulator was 0.69 eV off for electrons, against 0.64, and 0.87 for holes, against 0.92. Without silica, both were about twice as far off as predicting no change. Against internal photoemission, the conduction edges of insulators other than silica lay 0.5 eV too low on silicon, on average, and 0.5 eV too high on germanium. Barriers for holes were 0.7 eV too high on average, and Al₂O₃'s and HfO₂'s on silicon 0.9 to 2.3 eV too high. Nine of the alloy channels weren't compared, SiGe among them. The channel's gap, which the barrier for electrons subtracts, is unchecked, as are the density, the permittivity and the bonds.", "properties": {}}, "caveats": ["By our own rule, a cell is partly crystallised if its cations' strongest Bragg peak is over half a perfect crystal's. Glassy ones have 0.15 to 0.4 of it, and some lie between.", "The hybrid's gaps of these glasses can miss those of real films by about 2 eV either way. Silica's is 9.9 eV against a measured 8.9 (Afanas'ev and Stesmans, 2000)."], "quench_ps": 14.4, "partly_crystallised": false, "gap_ev": {"r2scan": 2.792, "hse06": 3.775, "dielectric_dependent_pbe0": 3.932, "dielectric_dependent_pbe0_with_vibrations": 3.574}, "cations": {"In": {"anions_around": 5.0, "median_bond_angstrom": 2.182}, "Ti": {"anions_around": 5.469, "median_bond_angstrom": 1.951}}, "largest_force_left_ev_angstrom": 0.035, "structure_from_learned_potential": {"lattice_angstrom": [[11.142, 0.0, 0.0], [0.0, 11.142, 0.0], [0.0, 0.0, 11.142]], "sites_fractional": [["O", 0.2694, 0.5907, 0.2206], ["O", 0.8716, 0.6684, 0.4255], ["O", 0.9163, 0.9782, 0.4254], ["O", 0.4926, 0.9606, 0.6235], ["N", 0.0022, 0.4207, 0.9193], ["O", 0.3284, 0.3872, 0.4971], ["Ti", 0.7234, 0.7379, 0.4146], ["Ti", 0.3603, 0.2434, 0.8672], ["Ti", 0.0897, 0.9011, 0.6856], ["O", 0.9828, 0.2462, 0.7722], ["Ti", 0.8626, 0.2885, 0.9006], ["O", 0.122, 0.7232, 0.7781], ["N", 0.5662, 0.6852, 0.4528], ["Ti", 0.6075, 0.3746, 0.9925], ["Ti", 0.2776, 0.9912, 0.9225], ["O", 0.2835, 0.1168, 0.0265], ["Ti", 0.0457, 0.4103, 0.7503], ["Ti", 0.4231, 0.6525, 0.3733], ["N", 0.3974, 0.3186, 0.7294], ["O", 0.5391, 0.7617, 0.7207], ["In", 0.8847, 0.6861, 0.7135], ["Ti", 0.0118, 0.1648, 0.6256], ["Ti", 0.45, 0.4696, 0.7981], ["O", 0.1007, 0.3174, 0.6012], ["N", 0.081, 0.8518, 0.3176], ["N", 0.2687, 0.0477, 0.3342], ["Ti", 0.6262, 0.8994, 0.7312], ["O", 0.1093, 0.4111, 0.3845], ["O", 0.5174, 0.97, 0.3901], ["N", 0.975, 0.8086, 0.5956], ["In", 0.8884, 0.2363, 0.1903], ["O", 0.6873, 0.1042, 0.4098], ["O", 0.542, 0.4711, 0.6354], ["O", 0.5538, 0.54, 0.0662], ["Ti", 0.2391, 0.6712, 0.6662], ["O", 0.4617, 0.5001, 0.3084], ["In", 0.8897, 0.5262, 0.0307], ["N", 0.033, 0.1171, 0.2574], ["O", 0.9887, 0.4154, 0.1592], ["In", 0.2154, 0.1696, 0.1998], ["N", 0.9203, 0.8915, 0.0268], ["O", 0.5558, 0.235, 0.9032], ["O", 0.7313, 0.838, 0.5428], ["Ti", 0.1067, 0.3227, 0.0059], ["Ti", 0.859, 0.949, 0.5713], ["Ti", 0.6128, 0.414, 0.2908], ["In", 0.9277, 0.9437, 0.2136], ["O", 0.5747, 0.3309, 0.4274], ["O", 0.1338, 0.7222, 0.0632], ["O", 0.6123, 0.2195, 0.6222], ["Ti", 0.6537, 0.0002, 0.276], ["N", 0.9548, 0.0186, 0.7045], ["Ti", 0.5245, 0.6455, 0.6125], ["Ti", 0.7167, 0.4592, 0.6849], ["O", 0.765, 0.838, 0.8081], ["O", 0.3938, 0.8765, 0.9347], ["O", 0.9145, 0.4943, 0.7046], ["O", 0.776, 0.0709, 0.1893], ["O", 0.1358, 0.6247, 0.5189], ["O", 0.7634, 0.4077, 0.5415], ["O", 0.727, 0.8497, 0.286], ["O", 0.5507, 0.3347, 0.1567], ["Ti", 0.4749, 0.8538, 0.0742], ["In", 0.3155, 0.0235, 0.609], ["O", 0.6236, 0.7962, 0.0261], ["O", 0.7702, 0.3196, 0.312], ["O", 0.7107, 0.0307, 0.6494], ["O", 0.5146, 0.9846, 0.1683], ["O", 0.4196, 0.1587, 0.5222], ["Ti", 0.1821, 0.4424, 0.5309], ["O", 0.3057, 0.8686, 0.1486], ["In", 0.3832, 0.4534, 0.1377], ["Ti", 0.7465, 0.2648, 0.4675], ["O", 0.4064, 0.4013, 0.9491], ["O", 0.3156, 0.7885, 0.3583], ["Ti", 0.1956, 0.7482, 0.2179], ["O", 0.367, 0.6299, 0.5328], ["O", 0.3748, 0.6094, 0.7554], ["O", 0.885, 0.1925, 0.5292], ["O", 0.9888, 0.1974, 0.0143], ["Ti", 0.5681, 0.0705, 0.531], ["O", 0.2001, 0.2976, 0.8765], ["N", 0.1234, 0.9359, 0.8728], ["Ti", 0.6611, 0.1538, 0.7915], ["N", 0.1328, 0.0442, 0.5621], ["Ti", 0.6298, 0.6543, 0.1466], ["O", 0.3273, 0.0862, 0.7941], ["O", 0.7934, 0.1306, 0.8935], ["O", 0.177, 0.5029, 0.6968], ["O", 0.6853, 0.5673, 0.2794], ["O", 0.755, 0.3167, 0.7794], ["Ti", 0.119, 0.4793, 0.2442], ["Ti", 0.3786, 0.9337, 0.297], ["Ti", 0.0256, 0.719, 0.431], ["Ti", 0.796, 0.7922, 0.9699], ["O", 0.7153, 0.6194, 0.6607], ["In", 0.9574, 0.0348, 0.8999], ["N", 0.7719, 0.3626, 0.0302], ["O", 0.2498, 0.8392, 0.6344], ["O", 0.0628, 0.6328, 0.2821], ["O", 0.5884, 0.0134, 0.84], ["O", 0.4936, 0.7364, 0.2076], ["Ti", 0.059, 0.7757, 0.9337], ["Ti", 0.1, 0.0149, 0.3849], ["O", 0.6095, 0.478, 0.85], ["N", 0.2186, 0.3544, 0.1441], ["Ti", 0.4604, 0.3159, 0.5634], ["N", 0.9155, 0.682, 0.9046], ["O", 0.7914, 0.6676, 0.0964]]}, "structure_after_r2scan": {"lattice_angstrom": [[11.223, -0.007, -0.04], [-0.007, 11.126, -0.112], [-0.04, -0.112, 11.051]], "sites_fractional": [["O", 0.2707, 0.5912, 0.2259], ["O", 0.8683, 0.6681, 0.4221], ["O", 0.9137, 0.9788, 0.4294], ["O", 0.494, 0.9572, 0.6179], ["N", 0.0067, 0.4209, 0.9226], ["O", 0.3277, 0.3892, 0.4885], ["Ti", 0.7183, 0.7332, 0.4123], ["Ti", 0.365, 0.2466, 0.862], ["Ti", 0.0878, 0.9019, 0.6851], ["O", 0.9873, 0.2409, 0.7736], ["Ti", 0.8639, 0.2958, 0.8956], ["O", 0.1152, 0.7197, 0.7758], ["N", 0.5591, 0.6853, 0.4538], ["Ti", 0.6083, 0.3769, 0.9926], ["Ti", 0.2751, 0.9933, 0.9199], ["O", 0.2765, 0.1134, 0.0314], ["Ti", 0.0768, 0.3951, 0.7592], ["Ti", 0.4198, 0.654, 0.3647], ["N", 0.3974, 0.3212, 0.7251], ["O", 0.5529, 0.7576, 0.7239], ["In", 0.9201, 0.6616, 0.7091], ["Ti", 0.0106, 0.1651, 0.6233], ["Ti", 0.4334, 0.4782, 0.7964], ["O", 0.1235, 0.2989, 0.6069], ["N", 0.0766, 0.8482, 0.32], ["N", 0.268, 0.0451, 0.3372], ["Ti", 0.6319, 0.8978, 0.727], ["O", 0.1007, 0.4053, 0.3889], ["O", 0.5182, 0.9702, 0.3873], ["N", 0.976, 0.8052, 0.5937], ["In", 0.8903, 0.2332, 0.1956], ["O", 0.6849, 0.108, 0.4091], ["O", 0.5287, 0.4849, 0.6293], ["O", 0.5578, 0.5383, 0.0666], ["Ti", 0.2344, 0.6723, 0.6647], ["O", 0.4633, 0.501, 0.3041], ["In", 0.8949, 0.5299, 0.0349], ["N", 0.0323, 0.1153, 0.2633], ["O", 0.9891, 0.4114, 0.162], ["In", 0.2123, 0.1673, 0.2053], ["N", 0.9223, 0.8913, 0.0277], ["O", 0.5504, 0.2386, 0.9012], ["O", 0.7285, 0.8288, 0.5492], ["Ti", 0.1054, 0.3184, 0.0101], ["Ti", 0.8576, 0.9405, 0.5724], ["Ti", 0.6146, 0.4159, 0.2882], ["In", 0.9249, 0.9416, 0.2174], ["O", 0.5714, 0.3328, 0.4226], ["O", 0.1314, 0.7204, 0.0645], ["O", 0.6104, 0.2258, 0.6219], ["Ti", 0.652, 0.0011, 0.275], ["N", 0.9532, 0.017, 0.7014], ["Ti", 0.5013, 0.6534, 0.6092], ["Ti", 0.6924, 0.4603, 0.6901], ["O", 0.7671, 0.8548, 0.8151], ["O", 0.3933, 0.8809, 0.9313], ["O", 0.9719, 0.4842, 0.6854], ["O", 0.7763, 0.0692, 0.1903], ["O", 0.128, 0.6182, 0.5276], ["O", 0.7547, 0.4161, 0.5435], ["O", 0.7235, 0.8491, 0.2888], ["O", 0.5496, 0.3334, 0.1527], ["Ti", 0.474, 0.8532, 0.0702], ["In", 0.3166, 0.0213, 0.6065], ["O", 0.6235, 0.7956, 0.0258], ["O", 0.7692, 0.3229, 0.3107], ["O", 0.7101, 0.0341, 0.6452], ["O", 0.514, 0.9853, 0.1652], ["O", 0.4189, 0.1584, 0.5207], ["Ti", 0.1818, 0.4346, 0.5344], ["O", 0.3067, 0.8642, 0.1462], ["In", 0.3809, 0.4504, 0.1374], ["Ti", 0.7468, 0.2725, 0.4699], ["O", 0.3926, 0.41, 0.9458], ["O", 0.3138, 0.7927, 0.3574], ["Ti", 0.1956, 0.747, 0.2205], ["O", 0.3551, 0.6382, 0.5255], ["O", 0.3737, 0.6288, 0.7548], ["O", 0.8871, 0.2056, 0.5275], ["O", 0.9844, 0.1979, 0.0165], ["Ti", 0.5693, 0.0713, 0.53], ["O", 0.1991, 0.296, 0.8788], ["N", 0.1206, 0.9359, 0.8726], ["Ti", 0.6583, 0.1545, 0.7886], ["N", 0.1322, 0.0382, 0.5635], ["Ti", 0.6315, 0.6573, 0.1454], ["O", 0.3254, 0.089, 0.7928], ["O", 0.7929, 0.138, 0.8874], ["O", 0.2074, 0.4917, 0.7], ["O", 0.6839, 0.573, 0.2835], ["O", 0.7584, 0.3289, 0.777], ["Ti", 0.1176, 0.4735, 0.2497], ["Ti", 0.3785, 0.9334, 0.294], ["Ti", 0.0219, 0.7142, 0.4316], ["Ti", 0.7963, 0.7924, 0.9667], ["O", 0.7433, 0.6059, 0.6965], ["In", 0.9516, 0.0347, 0.8997], ["N", 0.7715, 0.3715, 0.0254], ["O", 0.249, 0.841, 0.6403], ["O", 0.0655, 0.6299, 0.2835], ["O", 0.5868, 0.0188, 0.8343], ["O", 0.4931, 0.7373, 0.207], ["Ti", 0.0562, 0.779, 0.9381], ["Ti", 0.1013, 0.0125, 0.387], ["O", 0.5909, 0.4746, 0.8461], ["N", 0.2175, 0.3524, 0.15], ["Ti", 0.4579, 0.3168, 0.5552], ["N", 0.9159, 0.6824, 0.9039], ["O", 0.7917, 0.67, 0.0976]]}, "run_times": ["r²SCAN and HSE06 on the channel's crystal in our DFT code (8 atoms): 26 s on 16 vCPUs (Intel Xeon).", "melt, quench and vibrations of the glass with PET-MAD, 6 runs (109 atoms): 823 to 2,716 s each on 4 vCPUs (AMD EPYC, Intel Xeon).", "r²SCAN relaxation of the glass in our DFT code, 6 runs (109 atoms): 201 to 490 s each on 16 vCPUs (AMD EPYC, Intel Xeon).", "levels of the glass in our DFT code, once with HSE06 and twice with dielectric-dependent PBE0, 6 runs (109 atoms): 264 to 1,374 s each on 16 vCPUs (AMD EPYC, Intel Xeon).", "melt and quench of the insulator on the channel with PET-MAD, 10 runs (225 atoms): 664 to 1,146 s each on 16 vCPUs (AMD EPYC, Intel Xeon).", "r²SCAN relaxation of the stack in our DFT code, 10 runs (225 atoms): 151 to 604 s each on 16 vCPUs (AMD EPYC, Intel Xeon)."]}